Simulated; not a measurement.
{"fragment": "COOH", "formula": "CHO2", "face": "Cu(111)", "about": "Part of a network of reactions for the thermal atomic layer deposition of Cu on itself. The slab was cut from the crystal at rev-vdW-DF2's lattice (a = 3.608 Å), and is 6.2 Å thick, with its lowest 50% of atoms held. In rev-vdW-DF2's tests of this slab with Cl, CO and an adatom, a finer k-mesh than the energies' moved an energy of adsorption by up to 0.02 eV (1.4%), a wider cell (where the site was the same) by 0.03 eV (2.2%), and more held layers by 0.04 eV (3.0%), where the percentages are of those energies' mean size.", "method": "Plane-wave PAW DFT. rev-vdW-DF2 made the structures and vibrations, from starts that learned potentials proposed, and r²SCAN+rVV10, optB88-vdW and RPBE are single points on those structures. optB88-vdW is close kin to rev-vdW-DF2, so their agreement shows little, and RPBE has no dispersion, so it binds large fragments too weakly. A star marks what is adsorbed. Each fragment is alone in its cell on a clean face, where a film that grows is crowded and rough. Energies are electronic, with no zero-point energy unless they say so. The slab is Cu64, with its lowest 32 atoms held, in a cell of 0.90 nm² by 22.5 Å, with a dipole correction. Its k-mesh is 2×2 shifted for structures and 4×4 shifted for energies, which are extrapolated from a Gaussian smearing of 0.2 eV. Each energy had a search for lower electronic states. rev-vdW-DF2's also tested for a magnet, and the other methods have spin only where it found one. Free molecules and solids were relaxed in rev-vdW-DF2 too, in cells and meshes of their own, and each method has one cutoff for them and the slab. Atoms count as bonded within 1.22 times the sum of their covalent radii plus 0.1 Å, and hollows of different stacking aren't told apart. Wavenumbers are with the slab held still, so by the reduced mass the stretch of a bond to one of its atoms is too low, by up to about half where that atom is much the lighter.", "search": "The learned potential PET-MAD relaxed 112 starts, which were made by docking it at random sites. It then tried 64 changes to the lowest. Another learned potential relaxed 144 more starts. DFT relaxed 5 of the proposed structures.", "known_errors": ["Against 9 binding energies of H, O and small molecules on Ru, Rh and Ir, derived from measurements, the mean absolute error was 0.33 eV (29% of the mean size) in rev-vdW-DF2, 0.49 (43%) in r²SCAN+rVV10, 0.33 (29%) in optB88-vdW and 0.29 (25%) in RPBE. In rev-vdW-DF2, all of them were too strong. RPBE's error is mostly that of NH₃ and two alkanes, which it binds too weakly or not at all. In rev-vdW-DF2, 7 differences between them of over 0.2 eV (0.61 on average) were 25% off, and 100% had the right sign. So rev-vdW-DF2 missed our pass mark (0.2 eV and 25%, with differences under 50% off and 85% right in sign). Trends between faces are barely tested. No measured case had a halogen, a precursor or a large ligand, or was on Mo or a compound.", "A random 75 early fragments were searched again, about three times as hard and from another seed. In rev-vdW-DF2 that found a state over 0.1 eV lower (3% of a mean formation energy) in 6 of them, by at most 0.8 eV. The larger ones among them had had about 50 to 65 starts on PET-MAD, where later ones have 112."], "first_starts_that_became_something_else_on_PET-MAD": {"CO* + OH*": 4}, "formation_energy_eV": {"reaction": "2 H2O(g) + CH4(g) → COOH* + 3.5 H2(g)", "rev-vdW-DF2": 2.14, "r²SCAN+rVV10": 2.19, "optB88-vdW": 2.04, "RPBE": 2.91, "range": "0.87 eV, 38% of their mean size (0.15 eV without RPBE)", "signs": "agree"}, "in_rev-vdW-DF2": {"bonded": "O to 1 Cu; C to 1 Cu", "bonds_to_the_slab_Å": {"O1–Cu(s)": [2.1], "C2–Cu(s)": [1.94]}, "own_bonds_Å": {"O1–C2": 1.25, "C2–O3": 1.34, "O3–H4": 0.99}, "bader_charge_e": -0.44, "bader_charges_e": {"O1": -1.15, "C2": 1.23, "O3": -1.08, "H4": 0.55}, "work_function_eV": {"clean": 5.02, "with_it": 4.62}, "d_band_centre_of_the_bonded_atoms_when_clean_eV": -2.44, "largest_move_of_a_slab_atom_Å": 0.11, "wavenumbers_cm-1": "37 96 114 210 278 360 657 670 1100 1260 1457 3445", "poses_and_their_eV_above_it_on_the_structures_mesh": [["O to 1 Cu; C to 1 Cu", 0.0], ["O to 1 Cu; C to 1 Cu", 0.02], ["C to 1 Cu", 0.17]], "structure_Å": "O1 0.00 0.00 2.06; C2 -0.63 -1.07 1.88; O3 -1.06 -1.74 2.96; H4 -0.78 -1.23 3.76; Cu(s) 0.39 0.59 0.08; Cu(s) -0.95 -1.72 0.08"}, "run_times": ["a search for a fragment's poses with the learned potential PET-MAD (68 atoms): 442 s on 16 vCPUs (AMD EPYC).", "relaxations with a learned potential, and not DFT (68 atoms): 27 s on one shared H100.", "rev-vdW-DF2 relaxation of a slab, 6 runs (64 to 68 atoms): 33 to 215 s each on 16 vCPUs (AMD EPYC, Intel Xeon).", "rev-vdW-DF2 single point on a slab, with a search for lower electronic states, 3 runs (64 to 68 atoms): 61 to 487 s each on 16 vCPUs (AMD EPYC, Intel Xeon).", "r²SCAN+rVV10 single point on a slab, with a search for lower electronic states, 2 runs (64 to 68 atoms): 156 to 554 s each on 16 vCPUs (AMD EPYC, Intel Xeon).", "optB88-vdW single point on a slab, with a search for lower electronic states, 2 runs (64 to 68 atoms): 51 to 77 s each on 16 vCPUs (AMD EPYC).", "RPBE single point on a slab, with a search for lower electronic states, 2 runs (64 to 68 atoms): 42 to 129 s each on 16 vCPUs (AMD EPYC, Intel Xeon).", "rev-vdW-DF2 force constants of an adsorbate by finite differences in the DFT code (68 atoms): 1,005 s on 16 vCPUs (Intel Xeon)."]}